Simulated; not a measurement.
{"series": "Films of WIr (space group Pmma) with diffuse faces", "what_changes": "the face and the current's direction", "about": "These values are gathered from the members' own records, and the series may have further members that aren't given here. A pair of members is compared in the methods that have both. The methods disagree on it if two put it in opposite orders, each by more than any stated margin, and it's otherwise too close to tell if one is within that margin. Signs are counted likewise. A percentage is null where the mean size is within the margin. Agreement between methods doesn't show that they're right.", "quantities": [{"quantity": "the resistivity at 10 nm and 295 K, in µΩ cm", "methods_and_checks": ["Plane-wave PAW DFT, on perfect crystals, each at its functional's own 0 K lattice. Each film or square line is a flawless single crystal at 295 K, with the bulk's bands, and with walls that are assumed to scatter every electron diffusely. Grain boundaries, liners, surface states and confinement are left out, so the narrowest widths only show that model's limit. It's solved in the relaxation-time approximation, in which each state takes the transport time of the nearest patch of the Fermi surface in the bulk's full Boltzmann solution for scattering by phonons. A mean is over 192 evenly spread orientations, as for long grains in series. This model passed its lab check on elemental metals' films. With diffuse faces the main method differed from 16 measured rises in resistivity of thin single-crystal films, of 6 elemental metals and nearly all from one laboratory, by 39% on average (12 too low), where our limit for passing is 50%, and gave about half of the one magnet's. It differed from 12 less certain values by a factor of 1.5 on average. An earlier study of this model missed a stricter limit on more films. Lines are unchecked. No compound has a firm check. The indices count a conventional cell whose a, b and c are 4.46, 2.77 and 4.83 Å."], "members": [{"member": "(001), with the current along [010]", "r²SCAN": 14.3, "PBEsol": 12.3, "RPBE": 14.3, "r²SCAN with spin–orbit coupling": 15.5}, {"member": "(001), with the current at right angles to [010]", "r²SCAN": 15.0, "PBEsol": 12.9, "RPBE": 15.1, "r²SCAN with spin–orbit coupling": 19.7}, {"member": "(100), with the current along [010]", "r²SCAN": 14.3, "PBEsol": 12.4, "RPBE": 14.4, "r²SCAN with spin–orbit coupling": 15.3}, {"member": "(100), with the current at right angles to [010]", "r²SCAN": 16.0, "PBEsol": 14.7, "RPBE": 16.7, "r²SCAN with spin–orbit coupling": 18.4}, {"member": "(010), with the current along [100]", "r²SCAN": 14.9, "PBEsol": 13.0, "RPBE": 15.1, "r²SCAN with spin–orbit coupling": 19.7}, {"member": "(010), with the current at right angles to [100]", "r²SCAN": 15.8, "PBEsol": 14.6, "RPBE": 16.5, "r²SCAN with spin–orbit coupling": 18.4}, {"member": "(110), with the current along [001]", "r²SCAN": 16.0, "PBEsol": 14.8, "RPBE": 16.7, "r²SCAN with spin–orbit coupling": 18.4}, {"member": "(110), with the current at right angles to [001]", "r²SCAN": 15.6, "PBEsol": 13.8, "RPBE": 15.8, "r²SCAN with spin–orbit coupling": 19.6}, {"member": "(101), with the current along [010]", "r²SCAN": 14.7, "PBEsol": 12.7, "RPBE": 14.7, "r²SCAN with spin–orbit coupling": 15.7}, {"member": "(101), with the current at right angles to [010]", "r²SCAN": 16.6, "PBEsol": 15.0, "RPBE": 17.1, "r²SCAN with spin–orbit coupling": 20.2}, {"member": "(011), with the current along [100]", "r²SCAN": 15.2, "PBEsol": 13.2, "RPBE": 15.3, "r²SCAN with spin–orbit coupling": 19.9}, {"member": "(011), with the current at right angles to [100]", "r²SCAN": 16.0, "PBEsol": 14.6, "RPBE": 16.6, "r²SCAN with spin–orbit coupling": 18.4}, {"member": "(111), with the current along [1-10]", "r²SCAN": 15.7, "PBEsol": 13.8, "RPBE": 15.9, "r²SCAN with spin–orbit coupling": 19.7}, {"member": "(111), with the current at right angles to [1-10]", "r²SCAN": 15.8, "PBEsol": 14.4, "RPBE": 16.4, "r²SCAN with spin–orbit coupling": 18.5}], "agreement": {"margin": 0.2, "all methods": {"on_each_member's_sign": {"agree": 14, "disagree": 0}, "on_each_pair's_order": {"agree": 41, "disagree": 26, "too_close_to_tell": 24}}, "PBEsol against r²SCAN": {"on_each_member's_sign": {"agree": 14, "disagree": 0}, "on_each_pair's_order": {"agree": 69, "disagree": 0, "too_close_to_tell": 22}, "mean_difference": -1.69, "mean_absolute_difference_as_percent_of_the_mean_size": 11.0, "mean_absolute_difference_in_changes_between_members_as_percent_of_their_mean_size": 46.7}, "RPBE against r²SCAN": {"on_each_member's_sign": {"agree": 14, "disagree": 0}, "on_each_pair's_order": {"agree": 71, "disagree": 0, "too_close_to_tell": 20}, "mean_difference": 0.336, "mean_absolute_difference_as_percent_of_the_mean_size": 2.2, "mean_absolute_difference_in_changes_between_members_as_percent_of_their_mean_size": 39.4}, "r²SCAN with spin–orbit coupling against r²SCAN": {"on_each_member's_sign": {"agree": 14, "disagree": 0}, "on_each_pair's_order": {"agree": 43, "disagree": 22, "too_close_to_tell": 26}, "mean_difference": 2.96, "mean_absolute_difference_as_percent_of_the_mean_size": 19.2, "mean_absolute_difference_in_changes_between_members_as_percent_of_their_mean_size": 195.5}}}]}